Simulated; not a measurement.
{"formula": "YCuSb2", "space_group": "P4/nmm", "property": "phonon-limited electrical resistivity", "method": {"name": "Harmonic phonons and their coupling to the electrons by linear response in PBEsol, with spin–orbit coupling, and then the Boltzmann equation, whose result our own script scales to the converged plasma energy", "program": "dft", "known_error": "In our tests on 16 heavy metals it gave 0.6 to 1.3 times the measured resistivities, and typically 0.85 times."}, "notes": ["The mesh of phonons stands for a supercell 12 Å wide. The electrons' smearing of 0.4 eV, with which the phonons were calculated, can hide a weak charge-density wave. For the sums over the Fermi surface, the phonons and their coupling were interpolated onto a much denser mesh.", "The resistivity that is given without an axis is the inverse of the conductivity's mean over directions, the mean free path is a mean too, and the plasma energy a root mean square.", "In our tests on 19 superconductors, which were without spin–orbit coupling, λ in PBEsol missed the value inferred from experiment by a factor of 1.4 on average.", "It's in PBEsol since we don't run r²SCAN's linear response with spin–orbit coupling."], "caution": "Some of these results are doubtful; see the notes after them.", "values": {"resistivity_300K_microohm_cm": 18, "resistivity_by_axis_300K_microohm_cm": {"a": 14, "c": 59}, "resistivity_rise_300K_percent_per_K": 0.35, "resistivity_77K_microohm_cm": 3.4, "resistivity_of_8nm_wire_along_best_of_three_axes_300K_microohm_cm": 36, "current_weighted_mean_free_path_300K_nm": 11, "drude_lifetime_300K_fs": 11, "electronic_thermal_conductivity_by_wiedemann_franz_300K_W_per_m_K": 40, "plasma_energy_eV": 4.9, "plasma_energy_by_axis_eV": {"a": 5.7, "c": 2.8}, "root_mean_square_fermi_speed_1e6_m_per_s": 0.88, "states_of_both_spins_at_fermi_level_per_eV_per_atom": 0.26, "electron_phonon_coupling_lambda": 0.33, "transport_electron_phonon_coupling": 0.36, "phonon_energy_below_which_half_of_the_transport_coupling_lies_meV": 14, "phonon_energy_below_which_half_of_the_resistivity_at_77K_lies_meV": 11}, "structure": {"origin_choice": 2, "cell": {"a": 4.256, "c": 10.103}, "sites": [["Y", "2c", 0.25, 0.25, 0.2523], ["Cu", "2a", 0.75, 0.25, 0], ["Sb", "2b", 0.75, 0.25, 0.5], ["Sb", "2c", 0.25, 0.25, 0.8426]], "relaxed_in": "r²SCAN", "starting_structure": "a calculated one from the Materials Project"}, "ground_state": {"method": "r²SCAN", "program": "dft", "energy_above_hull_meV_per_atom": 0, "magnetic_order": "none"}, "notes_on_the_results": {"notes": ["The values aren't for the structure given, but for the one to which it relaxes again in PBEsol without spin–orbit coupling, where its volume is 4.3% smaller and its cell's proportions change by 4%.", "In μΩ cm, the resistivity is 1207 times the transport coupling, λ_tr, over the square of the plasma energy in eV, times 0.98 for how fully 300 K excites the phonons, and times 1.01 for the rest: the current favours the states that scatter least, and the bands change within kT of the Fermi level. The rise with temperature and the value at 77 K are by Ziman's formula, which at 77 K lay 10 to 80% above the full Boltzmann equation in our tests.", "The wire is a square one along a, the best of three directions at right angles, whose walls scatter every electron diffusely. Wires in other directions may differ: in our two tests on cubic metals, they gave up to 7% more in NiAl, and about twice as much in ReO₃.", "The mean free path isn't scaled to the converged plasma energy, and its convergence with the mesh for the Fermi surface wasn't checked. With an eighth of the points on the mesh for the Fermi surface, the resistivity comes out 1% higher, and the wire's differs by 1%. The full mesh's density of states is within 3% of the converged one. The phonons' own mesh wasn't refined. At q = (0, 0, 0.5), q = (0.5, 0, 0.5) and q = (0.5, 0.5, 0.5) in the reciprocal axes of the cell that is given, where a distortion would double the primitive cell, the phonons are merely interpolated, so an instability there could be missed."]}, "run_times": {"this_property": ["PBEsol single point, 2 runs (8 atoms): 7 s (64 k-points) and 17 s (486 k-points) on 4 vCPUs (Intel Xeon).", "PBEsol relaxation (8 atoms, 216 k-points, 6 steps): 22 s on 4 vCPUs (Intel Xeon).", "PBEsol+SOC DFPT electron–phonon coupling with its ground state, Boltzmann resistivity and Eliashberg equations (8 atoms, 216 k-points, 8-point q-mesh, 4,096-point fine k- and q-mesh): 45 min on 60 vCPUs (Intel Xeon).", "Together these used 45 vCPU-hours."]}}